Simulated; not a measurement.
{"formula": "ZnTe", "space_group": "F-43m", "property": "point defect", "of": {"defect": "Zn on Te's site"}, "method": {"name": "HSE06 supercell at one k-point, with the atoms relaxed from where r²SCAN+rVV10 left them after a search in PBEsol, and corrected for its size, with r²SCAN+rVV10's changes of energy in a larger supercell of 128 atoms", "program": "VASP 6.6.1, with our DFT code for the band gap and the permittivities, and pydefect 0.10.1 for the correction", "known_error": "This sort of defect wasn't checked systematically, but donors' levels deeper than 0.1 eV were 0.3 eV from measured ones on average, and anion vacancies' 0.5 eV; those tests had no larger supercell and no relaxation in the hybrid."}, "notes": ["Charges from +2 to −4 were calculated, in a supercell of 54 atoms whose images lie 12.9 Å apart. There, at one mean-value k-point, away from Γ, VASP relaxed 20 defect structures with PBEsol, and then, with r²SCAN+rVV10, the best at each charge that the defect held. A relaxation stops, often at its first step in the second functional, once it is predicted to gain under 4 meV more in the first or 8 meV in the second, and that gain is counted. One that runs out of steps may have up to 50 meV left. The size correction (after Kumagai and Oba) uses a static permittivity of 10.3.", "Only the nearest neighbours are listed, so longer bonds may be left out.", "The remaining notes are on the crystal's structure and ground state.", "The gap in r²SCAN+rVV10 is typically 20 to 30% too narrow, by our tests.", "With spin–orbit coupling a gap in r²SCAN+rVV10 is usually too narrow, so it needn't be nearer the real one than the gap without."], "caution": "Some of these results are doubtful; see the notes after them.", "values": {"host_band_gap_eV": 2.32, "stable_charges": [2, 1, 0, -1, -2], "transition_levels": [{"charges": "+2/+1", "above_valence_band_eV": 0.83, "below_conduction_band_eV": 1.49}, {"charges": "+1/0", "above_valence_band_eV": 1.27, "below_conduction_band_eV": 1.05}, {"charges": "0/-1", "above_valence_band_eV": 1.31, "below_conduction_band_eV": 1.01}, {"charges": "-1/-2", "above_valence_band_eV": 2.03, "below_conduction_band_eV": 0.29}], "capture_of_a_carrier": {"charge_before": 0, "captures": "hole", "zero_phonon_line_eV": 1.27, "relaxation_energy_eV": 0.41, "mean_phonon_energy_meV": 17, "huang_rhys_factor": 24.3, "classical_barrier_to_nonradiative_capture_eV": 0.44, "emission_peak_if_radiative_eV": 0.86, "emission_width_at_300_K_eV": 0.35}}, "structure": {"cell": {"a": 6.082}, "sites": [["Zn", "4a", 0, 0, 0], ["Te", "4c", 0.25, 0.25, 0.25]], "relaxed_in": "r²SCAN+rVV10", "starting_structure": "a measured one from the Crystallography Open Database"}, "ground_state": {"method": "r²SCAN+rVV10", "program": "our DFT code", "energy_above_hull_meV_per_atom": 0, "magnetic_order": "none"}, "notes_on_the_results": {"notes": ["VASP then relaxed the perfect cell and seven of the defect's structures in HSE06, on the same lattice but without dispersion forces. The perfect cell's atoms hardly moved. The valence-band top is the perfect cell's highest level, moved by r²SCAN's step from its k-point to the true top, and the gap of 2.3 eV is HSE06's by our DFT code. These values leave out spin–orbit coupling, which narrows the ground state's gap by 0.28 eV.", "With r²SCAN+rVV10, VASP also relaxed the states that are stable or nearly so in a larger supercell, of 128 atoms whose images lie 17.2 Å apart, and corrected them likewise. That changed their energies by +0.05 eV at +2, +0.11 eV at +1, +0.25 eV at 0, +0.09 eV at −1, +0.14 eV at −2 and +0.18 eV at −3. HSE06 wasn't run in that cell, and its energies at those charges are given the same changes. A still larger cell might move a level by up to as much again, either way.", "As the Fermi level rises through the gap, the defect's charge goes from +2 to +1, then 0, then −1, then −2. (+2/+1) lies 0.83 eV above the valence-band top and 1.49 eV below the conduction-band bottom. (+1/0) lies 1.27 eV above the valence-band top and 1.05 eV below the conduction-band bottom. (0/−1) lies 1.31 eV above the valence-band top and 1.01 eV below the conduction-band bottom. (−1/−2) lies 2.03 eV above the valence-band top and 0.29 eV below the conduction-band bottom.", "Counting from the valence-band top, the study from r²SCAN+rVV10's energies, in the same gap, has (+2/+1) at 0.63 eV; (+1/0) at 1.08 eV; (0/−1) at 1.09 eV; (−1/−2) at 1.88 eV.", "At a charge of −2, it has 4 Zn at 2.31 to 2.52 Å, where Te had 4 Zn at 2.63 Å, and lies 0.5 Å off the site, and one Zn atom has moved 1.1 Å off its site. At a charge of −1, with one unpaired electron and 65% of the atoms' spin on three Zn, it has 4 Zn at 2.41 to 2.59 Å, where Te had 4 Zn at 2.63 Å, and lies 0.4 Å off the site, and one Zn atom has moved 1.3 Å off its site. At a charge of 0, it has 2 Zn at 2.37 to 2.40 Å, where Te had 4 Zn at 2.63 Å. At a charge of +1, with one unpaired electron and 68% of the atoms' spin on three Zn, it has 2 Zn at 2.54 Å, where Te had 4 Zn at 2.63 Å, and lies 0.3 Å off the site. At a charge of +2, it has 3 Zn at 2.76 to 2.89 Å, where Te had 4 Zn at 2.63 Å, and lies 1.0 Å off the site.", "At a charge of −4 it can rearrange, but the best such structure that was found misses being stable by 0.61 eV where it comes nearest: it has 4 Zn at 2.43 to 2.48 Å and 1 Te at 2.92 Å, where Te had 4 Zn at 2.63 Å, and lies 1.4 Å off the site, and one Zn atom has moved 1.6 Å towards the defect's site.", "The defect's own relaxation in HSE06 gained 0.02 eV at +2, 0.01 eV at +1, 0.02 eV at 0, 0.01 eV at −1, 0.02 eV at −2, 0.02 eV at −3 and 0.01 eV at −4.", "At a charge of 0 the defect can capture a hole from the valence-band top, which frees 1.27 eV. The atoms then move, by 5.2 amu^½ Å in mass-weighted distance, and give 0.41 eV to phonons, so the emission peaks at 0.86 eV. Of that relaxation, 0.06 eV is the correction for the cell's size, mostly for the ions' polarisation beyond it. The motion and its forces are only those within the cell. By the forces that set off that motion, the phonons' mean energy is 17 meV, and so the Huang–Rhys factor is 24. That makes the band 0.20 eV wide at half its height in the cold, and 0.35 eV at 300 K. The two states' parabolas cross 0.44 eV up, which is the classical barrier to capture without light. Any error in HSE06's gap passes into these energies. Stiff modes rule the phonons' mean energy, so the Huang–Rhys factor is a lower bound. In our one test, HSE06 put the emission of C in GaN 0.6 eV too low.", "That near the conduction-band bottom, and at so high a charge, (−1/−2) may not lie in the gap at all, given the error of the correction for the cell's size.", "The charge 0 is stable by only 0.02 eV, which is within this method's error, so it may not be stable at all."]}, "run_times": {"this_property": ["Our DFT code, r²SCAN single point, 2 runs (2 atoms): 4 s (6×6×6 k-mesh) and 5 s (9×9×9 k-mesh) on 4 vCPUs (AMD EPYC).", "Our DFT code, r²SCAN single point with band energies, 3 runs (2 atoms): from 3 s (6×6×6 k-mesh, bands at 9 k-points) to 4 s (6×6×6 k-mesh, bands at 45 k-points) on 4 vCPUs (AMD EPYC), summing to 10 s.", "Our DFT code, HSE06 single point with band energies (2 atoms, 6×6×6 k-mesh, bands at 3 k-points): 14 s on 16 vCPUs (AMD EPYC).", "Our DFT code, r²SCAN DFPT Γ-point phonons, permittivity and Born charges with their ground state (2 atoms, 7×7×7 k-mesh, 7×7×7 k-mesh for the density and further k-points of its own for the field's response): 13 s on 4 vCPUs (AMD EPYC).", "pydefect, finite-size charge corrections, 42 runs: 1 to 3 s each on 4 vCPUs, summing to 92 s.", "Its runs, timed or not, include those on the perfect crystal, and the semilocal search for the defect's structures."]}}